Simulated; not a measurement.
{"reaction": "SbEtCl2 → SbCl2 + Et", "what": "Loss of Et from dichloro(ethyl)antimony as a radical, in the gas", "ligands": {"Et": "ethyl"}, "about": "Each species is calculated as one uncharged molecule in vacuum, in its lowest form found, whatever its form in a real solid, liquid or vapour. Molecules are chosen to fill series, and some have never been made.", "series": ["Loss of Et from MEtCl2 as a radical, in the gas", "Loss of X from SbCl2X as a radical, in the gas", "Loss of Et from SbEtZ2 as a radical, in the gas"], "method": {"program": "The DFT code, in Gaussian basis sets, with all electrons and scalar relativity (X2C).", "structures": "Shapes, conformers and spins were searched with the learned potential OrbMol-v2. The lowest few of each spin were then relaxed in PBE0-D3(BJ), which also gave the harmonic vibrations. That used x2c-TZVPPall on C and H, and the energies' basis on other atoms.", "energies": "Single points on those structures, each with a search for lower electronic states, in x2c-TZVPPall (quadruple zeta from K on) with added diffuse functions, and with no counterpoise correction. Open shells are unrestricted, and so is a singlet where that lowers it. Each species has the spin that is lowest in ωB97M-V, which is the main method. ωB97M(2) is a double hybrid.", "CCSD(T)": "On restricted Hartree–Fock orbitals, in x2c-TZVPPall, plus MP2's change on going to x2c-QZVPPall with added diffuse functions. Hf to Hg instead have cc-pwCVTZ-PP and cc-pwCVQZ-PP, with core potentials. The valence is correlated, with any shells just under it, and the rest is frozen. It isn't extrapolated to a complete basis.", "thermal_terms": "An ideal gas at 1 bar, of rigid rotors with PBE0-D3(BJ)'s unscaled harmonic vibrations. The entropy of modes under about 100 cm⁻¹ is damped by Grimme's formula. Only one conformer counts, so entropies and free energies of floppy molecules are rough. All the methods share these terms, and the spin–orbit shift.", "charges_and_bond_orders": "Intrinsic charges and spin populations come from the DFT code's own form of intrinsic atomic orbitals, and bond orders are Wiberg–Mayer indices in similar orbitals.", "spin_orbit_coupling": "Its shift is that of self-consistent two-component PBE0, in a triple-zeta basis with spin–orbit core potentials on heavy atoms. A light degenerate radical has its first-order lowering instead, and a free F, Cl or Br atom has its hydride's shift plus that lowering (an atom's from the DFT code's built-in PBE atom)."}, "check_against_measurements": "On 36 measured main-group bond enthalpies (nearly all to H, halogens or alkyls, and none of them to Ga or In), ωB97M-V is off by a mean of 10 kJ/mol (3.1%), and passes the marks that were set beforehand. Its changes between like molecules are 18% off, and 40 of the 40 clear ones have the right sign. The other methods' mean errors are PBE0-D3(BJ) 4.7% on 39, r²SCAN-D4 5.4% on 39, ωB97M(2) 3.3%, CCSD(T) 3.3% on 38. Cases that the two ωB97M functionals were probably fitted to don't count for those.", "check_of_the_search": "Of 139 random reactions that were searched again, with 2.5 times the effort and other random starts, 0 of 263 species and 2 of 32 saddles came out over 4 kJ/mol lower. The largest fall in a barrier was 41 kJ/mol (13%). The reaction enthalpies moved by a mean of 0.1 kJ/mol (0.04%). That leaves out 1 whose repeat hadn't ended.", "products_less_reactants": {"enthalpy_at_298_K_kJ_per_mol": {"ωB97M-V": 234.4, "PBE0-D3(BJ)": 229.0, "r²SCAN-D4": 212.6, "ωB97M(2)": 243.7, "CCSD(T)": 239.8}, "agreement": "The 5 values agree on its sign. They span 31 kJ/mol, or 13% of ωB97M-V's.", "its_parts_kJ_per_mol": {"ωB97M-V electronic energy": 248.3, "spin–orbit shift": -1.0, "PBE0-D3(BJ) zero-point energy": -16.2, "heating to 298 K": 3.3}, "PBE0-D3(BJ)_entropy_at_298_K_J_per_mol_K": 188, "ωB97M-V_Gibbs_energy_at_1_bar_kJ_per_mol": {"298 K": 178, "500 K": 140, "700 K": 101}, "D3(BJ)_dispersion's_part_of_PBE0's_value_kJ_per_mol": 13.3}, "the_broken_bond_in_PBE0-D3(BJ)": {"ligand": "Et", "distances_Å": {"Sb–C": 2.154}, "bond_order": 0.92, "relaxed_force_constant_N_per_m": 197, "ligand's_intrinsic_charge_e": -0.18, "ligand's_Bader_charge_e": -0.27, "electronic_energy_to_part_the_unrelaxed_fragments_kJ_per_mol": 270, "their_relaxation_afterwards_kJ_per_mol": {"the rest": 0, "the ligand": -28}}, "ceilings_on_the_rate": {"method": "A rough ceiling, as no path was searched: the equilibrium constant, times the rate at which the two products would rejoin if every collision of hard spheres 5 Å across did so, and at most kT/h. A barrier to rejoining, a change of spin or the need to line up makes the real rate lower, perhaps by powers of ten. It's the forward rate alone, in the high-pressure limit, so a small molecule at a reactor's pressure can be far slower, and a surface far faster. The rates aren't checked against measurements, and an error of 10 kJ/mol changes one 8-fold at 300 °C. The methods share their entropies, whose error can be tenfold too, and isn't in the spread.", "200 °C": {"log10_of_the_rate_per_s": {"ωB97M-V": -6.1, "PBE0-D3(BJ)": -5.5, "r²SCAN-D4": -3.7, "ωB97M(2)": -7.1, "CCSD(T)": -6.7}, "spread_across_methods_in_powers_of_ten": 3.4, "in_ωB97M-V": {"set_by": "the products' parting", "ΔH_kJ_per_mol": 234, "log10_of_the_prefactor_of_exp(−ΔH/RT)_per_s": 19.7}}, "300 °C": {"log10_of_the_rate_per_s": {"ωB97M-V": -1.6, "PBE0-D3(BJ)": -1.1, "r²SCAN-D4": 0.4, "ωB97M(2)": -2.5, "CCSD(T)": -2.1}, "spread_across_methods_in_powers_of_ten": 2.8, "in_ωB97M-V": {"set_by": "the products' parting", "ΔH_kJ_per_mol": 233, "log10_of_the_prefactor_of_exp(−ΔH/RT)_per_s": 19.6}}, "400 °C": {"log10_of_the_rate_per_s": {"ωB97M-V": 1.5, "PBE0-D3(BJ)": 2.0, "r²SCAN-D4": 3.2, "ωB97M(2)": 0.8, "CCSD(T)": 1.1}, "spread_across_methods_in_powers_of_ten": 2.4, "in_ωB97M-V": {"set_by": "the products' parting", "ΔH_kJ_per_mol": 232, "log10_of_the_prefactor_of_exp(−ΔH/RT)_per_s": 19.5}}}, "species": [{"species": "SbEtCl2", "name": "dichloro(ethyl)antimony", "formula": "C2H5Cl2Sb", "spin": "singlet", "starts_relaxed": {"by the learned potential": 24, "by DFT, until clearly higher": 2}, "in_PBE0-D3(BJ)": {"bonds_to_the_centre": [{"ligand": "Et", "count": 1, "distances_Å": {"Sb–C": 2.154}, "bond_order": 0.92, "relaxed_force_constant_N_per_m": 197, "ligand's_intrinsic_charge_e": -0.18}, {"ligand": "Cl", "count": 2, "distances_Å": {"Sb–Cl": 2.353}, "bond_order": 0.84, "relaxed_force_constant_N_per_m": 206, "ligand's_intrinsic_charge_e": -0.39}], "angles_degrees": {"C–Sb–Cl": [95], "Cl–Sb–Cl": [98]}, "centre's_charge_e": {"intrinsic": 0.96, "Bader": 1.4}, "dipole_moment_D": 3.08, "highest_filled_level_eV": -7.47, "orbital_gap_eV": 5.9, "zero_point_energy_kJ_per_mol": 177.2, "entropy_at_298_K_J_per_mol_K": 378, "strongest_harmonic_infrared_bands_[cm⁻¹,km/mol]": [[350, 70], [366, 32], [1056, 11], [1492, 12], [3049, 37]], "atoms_Å": "Sb 0.000 0.000 0.000; C -1.084 0.375 2.909; C -1.491 0.534 1.459; H -0.825 -0.660 3.136; H -0.220 0.995 3.148; H -1.902 0.670 3.571; H -1.752 1.569 1.219; H -2.358 -0.085 1.207; Cl 1.725 1.263 0.983; Cl 0.512 -2.085 0.962"}}, {"species": "SbCl2", "name": "antimony dichloride", "formula": "Cl2Sb", "spin": "doublet", "⟨S²⟩_in_ωB97M-V": 0.754, "starts_relaxed": {"by the learned potential": 8, "by DFT, until clearly higher": 3}, "in_PBE0-D3(BJ)": {"bonds_to_the_centre": [{"ligand": "Cl", "count": 2, "distances_Å": {"Sb–Cl": 2.336}, "bond_order": 0.94, "relaxed_force_constant_N_per_m": 220, "ligand's_intrinsic_charge_e": -0.35}], "angles_degrees": {"Cl–Sb–Cl": [98]}, "centre's_charge_e": {"intrinsic": 0.7, "Bader": 1.08}, "centre's_intrinsic_spin_population": 0.9, "dipole_moment_D": 2.43, "highest_filled_level_eV": -6.36, "orbital_gap_eV": 3.0, "zero_point_energy_kJ_per_mol": 5.2, "entropy_at_298_K_J_per_mol_K": 310, "strongest_harmonic_infrared_bands_[cm⁻¹,km/mol]": [[126, 2], [361, 79], [379, 32]], "atoms_Å": "Sb 0.000 0.000 0.000; Cl 1.176 -1.853 0.801; Cl -2.117 -0.566 0.812"}}, {"species": "Et", "name": "ethyl radical", "formula": "C2H5", "smiles": "[CH2]C", "spin": "doublet", "⟨S²⟩_in_ωB97M-V": 0.753}], "run_times": ["search over shapes, conformers and spins, with the learned potential OrbMol-v2, 3 runs (3 to 10 atoms): 14 to 31 s each on 4 vCPUs (AMD EPYC, Intel Xeon).", "PBE0-D3(BJ) relaxations and vibrations, in the DFT code, 3 runs (3 to 10 atoms): 20 to 235 s each on 4 vCPUs (AMD EPYC).", "single points in four functionals, with PBE0's charges and bond orders, in the DFT code, 3 runs (3 to 10 atoms): 19 to 106 s each on 4 vCPUs (AMD EPYC).", "PBE0 single points without and with spin–orbit coupling, in the DFT code, 3 runs (3 to 10 atoms): 6 to 18 s each on 4 vCPUs (AMD EPYC).", "CCSD(T) in a triple-zeta basis, and MP2 in a quadruple-zeta one, in the DFT code (10 atoms): 155 s on 16 vCPUs (Intel Xeon).", "CCSD(T) in a triple-zeta basis, and MP2 in a quadruple-zeta one, in the DFT code (3 atoms): 17 s on 8 vCPUs (AMD EPYC).", "CCSD(T) in a triple-zeta basis, and MP2 in a quadruple-zeta one, in the DFT code (7 atoms): 9 s on 4 vCPUs (AMD EPYC).", "PBE0-D3(BJ) single points of the two unrelaxed fragments, in the DFT code (3 atoms): 8 s on 4 vCPUs (AMD EPYC)."]}